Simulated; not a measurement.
{"formula": "Y6Cu5Au", "space_group": "Cmmm", "property": "relaxed structure and formation energy", "method": {"name": "r²SCAN", "program": "dft", "known_error": "On alloys and other crystals with few anions or none in our tests, it missed measured formation enthalpies by 0.05 eV per atom and volumes by 1.5% on average. Its competing phases and elements may have used any of our builds. Put on one zero, their energies agreed within 0.13 meV per atom in nine of ten, but about one magnetic run in fifty ended in another state."}, "notes": ["A learned potential took the relaxation's first steps, and DFT finished it. No distortion of lower symmetry was looked for, except any that an order of spins or orbitals brings, so the crystal may be unstable against one.", "The values with spin–orbit coupling rest on a further run, with no atom moved. All the others leave it out.", "The hull is built from a list of measured and predicted phases of these elements, in the same method. Most of those were relaxed by a learned potential and then loosely by DFT, which in a few left the potential's cell as it was.", "In our tests the cohesive energies of 22 transition metals missed by 0.4 eV per atom on average, and a compound carries its elements' errors in proportion.", "The states at the Fermi level are averaged over about 0.1 eV.", "A label such as Y1 counts that element's sites, in the structure's order.", "The formation energy is relative to hcp Y (ferromagnetic in r²SCAN, unlike the real metal; the moments lower that metal by about 40 meV per Y atom), fcc Cu and fcc Au.", "Our list of phases has no other structure of this formula, so none was compared."], "structure": {"cell": {"a": 4.926, "b": 14.787, "c": 6.984}, "sites": [["Y", "4k", 0, 0, 0.2459], ["Y", "8n", 0, 0.3317, 0.2476], ["Cu", "2b", 0.5, 0, 0], ["Cu", "4i", 0, 0.1646, 0], ["Cu", "4j", 0, 0.1699, 0.5], ["Au", "2c", 0.5, 0, 0.5]], "relaxed_in": "r²SCAN", "before_relaxation": {"source": "a calculated one from the Alexandria database", "space_group": "Cmmm", "cell": {"a": 4.971, "b": 14.934, "c": 6.983}, "sites": [["Y", "4k", 0, 0, 0.2456], ["Y", "8n", 0, 0.3316, 0.2475], ["Cu", "2b", 0.5, 0, 0], ["Cu", "4i", 0, 0.1647, 0], ["Cu", "4j", 0, 0.1698, 0.5], ["Au", "2c", 0.5, 0, 0.5]]}}, "values": {"formation_energy_eV_per_atom": -0.339, "energy_above_hull_meV_per_atom": 23, "cohesive_energy_eV_per_atom": 4.31, "band_gap_eV": 0.0, "states_at_fermi_level_per_eV_per_atom": 0.53, "unenhanced_sommerfeld_coefficient_mJ_per_K2_per_mol_of_atoms": 1.26, "density_g_per_cm3": 6.84, "volume_Å3_per_atom": 21.2, "magnetic_order": "none", "formation_energy_with_spin_orbit_eV_per_atom": -0.346, "band_gap_with_spin_orbit_eV": 0.0, "states_at_fermi_level_with_spin_orbit_per_eV_per_atom": 0.55, "dimensions_of_bonding": 3, "is_polar": false, "nearest_neighbours_Å": {"Y–Cu": 2.97, "Y–Au": 3.04}, "neighbours": {"Y1": "6 Cu (2 at 2.98, 2 at 3.00 and 2 at 3.08 Å), 2 Au at 3.04 Å and 6 Y (1 at 3.43, 4 at 3.50 and 1 at 3.55 Å)", "Y2": "7 Cu at 2.97 to 3.03 Å, 1 Au at 3.05 Å and 6 Y at 3.45 to 3.53 Å", "Cu1": "8 Y (4 at 3.00 and 4 at 3.03 Å), 4 Cu at 3.46 Å and 2 Au at 3.49 Å", "Cu2": "8 Y (2 at 2.98, 4 at 3.01 and 2 at 3.02 Å) and 6 Cu (2 at 3.46, 2 at 3.49 and 2 at 3.53 Å)", "Cu3": "8 Y (2 at 2.97, 4 at 3.03 and 2 at 3.08 Å), 4 Cu (2 at 3.42 and 2 at 3.49 Å) and 2 Au at 3.52 Å", "Au": "8 Y (4 at 3.04 and 4 at 3.05 Å) and 6 Cu (2 at 3.49 and 4 at 3.52 Å)"}, "lowest_mixture_of_other_formulas": [{"formula": "YCu", "space_group": "Pnma", "share_of_atoms": 0.833, "formation_energy_eV_per_atom": -0.242, "structure_is_from": "the Materials Project"}, {"formula": "YAu", "space_group": "Cmcm", "share_of_atoms": 0.167, "formation_energy_eV_per_atom": -0.957, "structure_is_from": "the Materials Project"}], "energy_above_that_mixture_meV_per_atom": 23}, "notes_on_the_results": {"notes": ["No lower state came from starting with parallel spins."]}, "run_times": {"relaxation_and_ground_state": ["The learned potential PET-MAD, first guess at the structure, which DFT may not use (12 atoms): 14 s on 4 vCPUs (Intel Xeon).", "r²SCAN single point, 4 runs (12 atoms): from 15 s (144 k-points, light settings) to 30 s (144 k-points, spin-polarised, light settings) on 4 vCPUs, summing to 89 s.", "r²SCAN single point (12 atoms, 360 k-points): 14 s on 16 vCPUs (AMD EPYC).", "r²SCAN relaxation (12 atoms, 144 k-points, 4 steps): 12 s on 16 vCPUs (AMD EPYC).", "r²SCAN single point with band energies (12 atoms, 200 k-points, bands at 190 k-points): 17 s on 16 vCPUs (AMD EPYC).", "r²SCAN single point with density of states (12 atoms, 72 k-points, 576-point k-mesh for the density of states): 9 s on 16 vCPUs (AMD EPYC).", "r²SCAN+SOC single point with density of states (12 atoms, 72 k-points, 576-point k-mesh for the density of states): 34 s on 16 vCPUs (AMD EPYC).", "Together these used 30 vCPU-minutes."]}}